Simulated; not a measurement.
{"formula": "C4H14N3O12S2Tb", "space_group": "P-1", "property": "refractive index and optical absorption", "method": {"name": "r²SCAN+rVV10 by independent particles, moved to HSE06's gap, without excitons, local fields, phonons or spin–orbit coupling", "program": "our DFT code", "known_error": "In our tests on three crystals of molecules or rare-gas atoms the refractive index was 6 to 9% too high, partly because their relaxed cells are denser than the measured ones."}, "notes": ["The 4f electrons of Tb are held in the core, so every transition from or to them is missing, and the real crystal can absorb light below these onsets.", "The nitrate ion also absorbs light near 4.1 eV, by an excitation within the ion, which a band gap leaves out (in water at 303 nm: Holliman et al., 2017, Sci. Rep. 7, 11105).", "The onsets rest on HSE06's gap, which is too narrow in such crystals, and leave out excitons, which lower a real edge and so take back much of that error, or reverse it. In our two tests, that gap lay 0.3 and 0.4 eV above the measured edge of absorption.", "The remaining notes are on the crystal's structure and ground state.", "Tb is calculated as trivalent, with its 4f electrons held in the core, so their moment and levels are left out. Its PAW file is pslibrary's, regenerated with an added f projector that was set by agreement with VASP.", "Tb's filled 4f level can really lie above the anions' bands, and narrow the gap greatly.", "The gap in r²SCAN+rVV10 is usually too narrow, unless a real 4f level lies inside it."], "caution": "The crystal's structure or ground state is in some doubt; see the notes after the results.", "structure": {"cell": {"a": 7.885, "b": 7.799, "c": 13.814, "alpha": 74.25, "beta": 84.42, "gamma": 66.16}, "sites": [["N", "2i", 0.0216, 0.0763, 0.1089], ["N", "2i", 0.1141, 0.7931, 0.5963], ["N", "2i", 0.3681, 0.355, 0.869], ["H", "2i", 0.012, 0.6745, 0.1047], ["H", "2i", 0.0658, 0.3118, 0.7112], ["H", "2i", 0.0665, 0.4333, 0.3404], ["H", "2i", 0.1101, 0.4154, 0.157], ["H", "2i", 0.103, 0.6121, 0.3853], ["H", "2i", 0.2365, 0.5322, 0.068], ["H", "2i", 0.2294, 0.2685, 0.5], ["H", "2i", 0.2857, 0.8219, 0.3906], ["H", "2i", 0.3075, -0.0311, 0.2703], ["H", "2i", 0.2786, 0.4022, 0.5735], ["H", "2i", 0.3983, 0.9438, 0.9078], ["H", "2i", 0.4247, 0.3333, 0.47], ["H", "2i", 0.4732, 0.7221, 0.3091], ["H", "2i", 0.4672, 0.7285, 0.9717], ["Tb", "2i", 0.2958, 0.7589, 0.7764], ["C", "2i", 0.0669, 0.5783, 0.3206], ["C", "2i", 0.1384, 0.5459, 0.1294], ["C", "2i", 0.3372, 0.2936, 0.5304], ["C", "2i", 0.3832, 0.8508, 0.3334], ["O", "2i", 0.0473, 0.0286, 0.8268], ["O", "2i", 0.0248, 0.8321, 0.6744], ["O", "2i", 0.055, 0.7425, 0.8967], ["O", "2i", 0.0387, 0.7921, 0.5232], ["O", "2i", 0.1514, 0.0084, 0.0566], ["O", "2i", 0.2852, 0.4451, 0.7849], ["O", "2i", 0.2871, 0.7517, 0.599], ["O", "2i", 0.3413, 0.0328, 0.6952], ["O", "2i", 0.3944, 0.1871, 0.9096], ["O", "2i", 0.4233, 0.813, 0.9051], ["O", "2i", 0.4027, 0.3851, 0.2688], ["O", "2i", 0.4246, 0.4513, 0.9103], ["S", "2i", 0.241, 0.5803, 0.2281], ["S", "2i", 0.476, 0.068, 0.6124]], "relaxed_in": "r²SCAN+rVV10", "starting_structure": "a measured one from the Crystallography Open Database"}, "values": {"refractive_index_at_long_wavelengths": 1.64, "electronic_permittivity": 2.68, "refractive_index_at_589_nm": 1.66, "refractive_index_at_589_nm_by_polarisation": {"at 10° from b": 1.64, "nearly perpendicular to the bc plane": 1.65, "at 26° from c": 1.67}, "birefringence_at_long_wavelengths": 0.026, "birefringence_at_589_nm": 0.028, "abbe_number": 43, "onset_of_direct_absorption_at_1_per_μm_eV": 4.77, "onset_above_band_gap_eV": 0.12, "onset_of_direct_absorption_at_10_per_μm_eV": 6.45, "direct_absorption_at_589_nm_per_μm": 0, "efficiency_of_an_ideal_solar_cell_0.5_μm_thick_by_direct_absorption_percent": 0.0}, "ground_state": {"method": "r²SCAN+rVV10", "program": "our DFT code", "energy_above_hull_meV_per_atom": 503, "magnetic_order_without_4f_moments": "none"}, "notes_on_the_results": {"notes": ["Every transition is moved up by 1.19 eV, which makes the least direct gap 4.67 eV, as in HSE06. The band gap in HSE06 is 4.64 eV, and without phonons nothing is absorbed between the two.", "The transition across r²SCAN+rVV10's least direct gap, at Γ, is forbidden or nearly so: its Kane energy 2|p|²/m is under 0.01 eV. The first transition at that point whose mean Kane energy is 1 eV or more lies 1.95 eV higher.", "Some polarisation reaches 1 per μm at 4.73 eV, and at 5.19 eV all of them do, a spread of 0.46 eV. The first polarisation lies at 32° from c and the last at 46° from a, 81° apart. In between, the strongest absorption falls back to 1.2 per μm, at 5.08 eV.", "Up to 12 eV, the mean ε₂, smoothed by 0.1 eV, has peaks of 0.34 at 5.3 eV, 4.7 at 7.0 eV, 1.9 at 9.5 eV and 2.3 at 11.3 eV.", "The remaining notes are on the crystal's structure and ground state.", "The crystal's relaxation moved far from the starting structure."]}, "run_times": {"this_property": ["Our DFT code, HSE06 single point with band energies (72 atoms, 12 k-points, bands at 6 k-points): 7.9 min on 32 vCPUs (Intel Xeon).", "Our DFT code, r²SCAN+rVV10 single point with independent-particle optics (72 atoms, 24 k-points, 12-point k-mesh for the optics, 328 bands, k·p interpolation between the k-points): 2.1 min on 16 vCPUs (Intel Xeon).", "Our DFT code, r²SCAN+rVV10 single point with independent-particle optics (72 atoms, 24 k-points, 1 k-point for the optics, 112 empty bands): 88 s on 16 vCPUs (Intel Xeon).", "Together these used 5.2 vCPU-hours."]}}